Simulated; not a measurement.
{"formula": "Am3TaO7", "space_group": "Cmcm", "property": "orbital make-up of the electronic states", "method": {"name": "r²SCAN, with Löwdin's projections of the states", "program": "our DFT code", "known_error": "In our tests on 61 crystals, our DFT code and VASP agreed within 0.05 eV on a centre and 1 point on a share nine times in ten, but another choice of orbitals often changes a share by 10 to 60% of itself, and typically moves a centre by 0.1 eV, or by 0.3 for an early metal's d and 0.7 for a metal's p."}, "notes": ["Our DFT code projects the states on free atoms' orbitals, made orthogonal by Löwdin's method, and our own script averages over energy, so counts and shares are approximate.", "A shell's centre is the mean energy of the middle 80% of its filled states, over all its element's atoms, and its marks are the means around their 10% and 90% points. Its count includes its share of the bonds, so a formally empty shell has one too.", "What a shell has below the lowest energy that is counted, as in the 2s bands of N, O and F, is left out, so its count can be short.", "Energies are from the valence-band top, and states are counted down to −12 eV. A shell may have gaps between its marks, so its centre is a mean and needn't be a level. Weight in a distant band can pull a mark far out, and the centre too.", "In reality the 5f states of Am are much changed by spin–orbit coupling and by correlation, which are left out, so their figures are only a rough guide.", "The shares of the highest filled and the lowest empty state are means over any states that are degenerate with them. Those within 0.3 eV can differ, since a flatter band nearby can outweigh that state.", "The rest of the states lies in shells that aren't named, such as most elements' outer s, or in no orbital, as between the atoms. Most metals' empty p shells aren't projected on, so their neighbours' counts and shares take in part of that weight.", "The d shell of Am is wide enough to take in part of the neighbours' states, so its weight in the filled states can be too high.", "These states are calculated without spin–orbit coupling, which would split Ta 5d.", "The remaining notes are on the crystal's structure and ground state.", "Nearly all the compounds of Am from which the hull is built are copies of like elements' compounds, so a missing competing phase is likelier than usual.", "A partly filled 5f shell has several states in r²SCAN, and a calculation can end in one that is up to 0.1 eV per atom above the lowest, with another gap and another ranking of the magnetic orders. In our tests against measurement, r²SCAN bound trivalent americium too weakly, by about 0.8 eV for each Am atom, and tetravalent by 0.4. So it can make americium divalent where it really isn't.", "The ground state's moments on americium are the spins alone, without the orbital moments that spin–orbit coupling brings. In trivalent americium, the usual kind, the orbital moment cancels the spin, so americium may really have no moment.", "r²SCAN puts the filled 5f levels of americium too high and the empty ones too low, so the real gap may be much wider than r²SCAN's, as it was by 1.5 to 2 eV in our tests of three dioxides.", "The ground state's two gaps alone don't show whether spin–orbit coupling has inverted the bands.", "r²SCAN can choose the wrong magnetic order, or give one to a crystal that really has none."], "values": {"filled_shells": {"Am 6d": {"electrons_per_atom": 1.1, "centre_eV": -5.07, "lower_mark_eV": -6.5, "upper_mark_eV": -3.3}, "Am 5f": {"electrons_per_atom": 6.3, "centre_eV": -1.09, "lower_mark_eV": -2.9, "upper_mark_eV": -0.5}, "Ta 5d": {"electrons_per_atom": 2.3, "centre_eV": -6.16, "lower_mark_eV": -7.3, "upper_mark_eV": -4.2}, "O 2p": {"electrons_per_atom": 4.8, "centre_eV": -4.62, "lower_mark_eV": -6.4, "upper_mark_eV": -3.3}}, "shares_within_0.3_eV_of_the_valence_band_top_percent": {"Am 5f": 81, "O 2p": 15, "Am 6d": 1, "Ta 5d": 1, "the rest": 2}, "shares_within_0.3_eV_of_the_conduction_band_bottom_percent": {"Am 5f": 84, "O 2p": 10, "Am 6d": 2, "Ta 5d": 1, "the rest": 3}, "shares_of_the_highest_filled_state_percent": {"Am 5f": 70, "O 2p": 27, "the rest": 2}, "shares_of_the_lowest_empty_state_percent": {"Am 5f": 87, "O 2p": 6, "Am 6d": 2, "Ta 5d": 1, "the rest": 4}, "other_spins_edge_below_the_valence_band_top_eV": 2.81, "other_spins_edge_above_the_conduction_band_bottom_eV": 1.37, "top_and_bottom_have_opposite_spins": false}, "structure": {"cell": {"a": 7.482, "b": 10.825, "c": 7.702}, "sites": [["Am", "4a", 0, 0, 0], ["Am", "8g", 0.2347, 0.2657, 0.25], ["Ta", "4b", 0, 0.5, 0], ["O", "4c", 0, 0.1326, 0.25], ["O", "4c", 0, 0.4463, 0.25], ["O", "4c", 0, 0.8709, 0.25], ["O", "16h", 0.1952, 0.3774, 0.5285]], "relaxed_in": "r²SCAN", "starting_structure": "a guess, made by putting other elements into another crystal's structure, with its cell estimated from like compounds, by learned potentials and a fit to DFT's volumes"}, "ground_state": {"method": "r²SCAN", "program": "our DFT code", "energy_above_hull_meV_per_atom": 0, "magnetic_order": "ferromagnetic"}, "run_times": {"this_property": ["Our DFT code, r²SCAN single point with density of states (22 atoms, 100 k-points, 648-point k-mesh for the density of states, spin-polarised): 2.6 min on 16 vCPUs (Intel Xeon)."]}}